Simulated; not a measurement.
{"formula": "Ti6Rh2Al", "space_group": "C2/m", "property": "electric field gradients and quadrupole couplings", "method": {"name": "r²SCAN", "program": "dft", "known_error": "In our tests on 74 crystals, none a known magnet or with a U, 83 quadrupole couplings lay typically 10% from the measured ones, but small ones can be far off, and in four salts with nearly degenerate d orbitals Fe's Mössbauer splittings were mostly 1.6 to 3 times too large."}, "notes": ["The gradients are for atoms at rest. Vzz is the tensor's principal value of largest size. A coupling is the size of eQVzz/h, for the isotope's tabulated quadrupole moment Q (Stone, IAEA, INDC(NDS)-0833, 2021). A site's number counts its element's sites in the structure's order.", "The gradients are those of the magnetic state, whose order, uneven filling of the orbitals or slight distortion can give a site a gradient or an asymmetry that the structure's symmetry forbids. Where it makes a site's atoms differ, the largest is given. An NQR line leaves out the hyperfine field of that order, which would split it.", "The remaining notes are on the crystal's structure and ground state.", "r²SCAN can give a metal moments that are too large, or that the real one lacks, and can choose the wrong order."], "caution": "Some of these results are doubtful; see the notes after them.", "structure": {"cell": {"a": 9.961, "b": 3.161, "c": 9.493, "beta": 109.07}, "sites": [["Ti", "4i", 0.0108, 0, 0.3213], ["Ti", "4i", 0.3213, 0, 0.1123], ["Ti", "4i", 0.3306, 0, 0.4346], ["Rh", "4i", 0.3328, 0, 0.779], ["Al", "2a", 0, 0, 0]], "relaxed_in": "r²SCAN", "starting_structure": "a calculated one from the Alexandria database"}, "values": {"sites": {"Ti1": {"Vzz_1e21_V_per_m2": 1.69, "asymmetry": 0.82, "isotope": "49Ti", "quadrupole_coupling_size_MHz": 10.1, "highest_NQR_line_MHz": 2.01}, "Ti2": {"Vzz_1e21_V_per_m2": -2.44, "asymmetry": 0.76, "isotope": "49Ti", "quadrupole_coupling_size_MHz": 14.6, "highest_NQR_line_MHz": 2.93}, "Ti3": {"Vzz_1e21_V_per_m2": 1.49, "asymmetry": 0.38, "isotope": "49Ti", "quadrupole_coupling_size_MHz": 8.88, "highest_NQR_line_MHz": 1.87}, "Rh": {"Vzz_1e21_V_per_m2": 7.51, "asymmetry": 0.81}, "Al": {"Vzz_1e21_V_per_m2": 1.73, "asymmetry": 0.81, "Vzz_axis": "along b", "isotope": "27Al", "quadrupole_coupling_size_MHz": 6.12, "highest_NQR_line_MHz": 1.67}}}, "ground_state": {"method": "r²SCAN", "program": "dft", "energy_above_hull_meV_per_atom": 86, "magnetic_order": "ferromagnetic", "kind_of_order_is_decided_in_this_method": false}, "notes_on_the_results": {"notes": ["By Löwdin's projections, Al's p orbital along the axis of Vzz holds 0.77 electrons, and the two across it 0.93 each on average. These counts move charge from anions to cations, so they compare only between sites with like neighbours, and to about 0.03 electron. In our tests an imbalance of under 0.2 electron followed the gradient poorly.", "At Ti1, Ti2, Ti3 and Rh, a coarser mesh of k-points may change the gradient by up to a quarter, or by 0.04 × 10²¹ V/m² where it is small.", "Where the asymmetry is near 1, Vzz's sign and axis say little.", "The remaining notes are on the crystal's structure and ground state.", "The magnetic order is undecided, since the lowest states are too close to rank with confidence."]}, "run_times": {"this_property": ["r²SCAN single point with electric field gradients, 2 runs (9 atoms, spin-polarised): 82 s (1,440 k-points) and 3.2 min (3,240 k-points) on 16 vCPUs (Intel Xeon).", "r²SCAN single point (9 atoms, 960 k-points, spin-polarised): 76 s on 16 vCPUs (Intel Xeon).", "Together these used 94 vCPU-minutes."]}}